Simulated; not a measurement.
{"formula": "Ba3V2O8", "space_group": "R-3m", "property": "the gap, split-off energies, and Rashba and valley splittings of an insulator", "method": {"name": "a study of the band edges with spin–orbit coupling, starting from the crystal as relaxed in r²SCAN", "program": "dft", "settings": {"functional": "r2SCAN"}, "run_in": "r²SCAN with spin–orbit coupling", "as_run": ["The DFT code calculated the crystal again in r²SCAN with spin–orbit coupling, self-consistently and with no atom moved."], "in_general": "The DFT code finds the band edges self-consistently with spin–orbit coupling, on the ground state's structure. A Rashba or other linear coefficient is half the slope at which the spins' branches part, from where time reversal joins them. In r²SCAN, split-off energies lie typically 5% under the measurements in Carrier and Wei (arXiv:cond-mat/0403409). One giant Rashba splitting matches Sakano's photoemission (arXiv:1205.3005). The gaps are too narrow. The DFT code gives the levels and spins. Our own scripts take their differences and slopes, and take the crystal field out of a split-off energy by Hopfield's model."}, "notes": ["The DFT code calculated the crystal again in r²SCAN with spin–orbit coupling, self-consistently and with no atom moved.", "The crystal has an inversion, which with time reversal keeps every level twofold, so no band's spins are split."], "structure": {"cell": {"a": 5.79, "c": 21.344}, "sites": [["Ba", "3a", 0, 0, 0], ["Ba", "6c", 0, 0, 0.2051], ["V", "6c", 0, 0, 0.4072], ["O", "6c", 0, 0, 0.3276], ["O", "18h", 0.161, 0.839, 0.5657]], "relaxed_in": "r²SCAN", "starting_structure": "a measured one from the Crystallography Open Database"}, "values": {"band_gap_with_spin–orbit_coupling_in_r²SCAN_in_eV": 4.18, "split-off_energy_of_the_valence_edge_in_r²SCAN_in_eV": null, "spin_splitting_at_the_valence_edge_in_r²SCAN_in_meV": 0, "linear_coefficient_of_the_valence_edge's_spin_splitting_in_r²SCAN_in_eV_Å": 0, "share_of_Rashba's_pattern_in_the_valence_edge's_spins_in_r²SCAN_in_%": 0, "share_of_the_valence_edge's_spins_on_one_axis_in_r²SCAN_in_%": null, "overall_share_of_the_valence_edge's_spins_on_one_axis_in_r²SCAN_in_%": null, "split-off_energy_of_the_conduction_edge_in_r²SCAN_in_eV": null, "spin_splitting_at_the_conduction_edge_in_r²SCAN_in_meV": 0, "linear_coefficient_of_the_conduction_edge's_spin_splitting_in_r²SCAN_in_eV_Å": 0, "share_of_Rashba's_pattern_in_the_conduction_edge's_spins_in_r²SCAN_in_%": 0, "share_of_the_conduction_edge's_spins_on_one_axis_in_r²SCAN_in_%": null, "overall_share_of_the_conduction_edge's_spins_on_one_axis_in_r²SCAN_in_%": null, "valley_splitting_of_the_valence_edge_in_r²SCAN_in_meV": 0}, "notes_on_the_results": {"notes": ["Band gap with the coupling: 4.18 eV, indirect, from the zone-boundary point k = (0, 0, 1.5) to the zone-boundary point k = (0.5, 0, 0.5), against 4.19 eV without it. Here k is in the reciprocal axes of the conventional cell.", "Without the coupling, neither edge is a threefold level that lies clear of the other bands, so no split-off energy is given."]}, "run_times": {"this_calculation": ["r²SCAN+SOC single point with band energies (13 atoms, 4×4×4 k-mesh, with a search for the band edges over many further k-points): 6 s on 16 vCPUs (AMD EPYC)."]}}